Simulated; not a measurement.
{"formula": "Cs2CeTm2S6", "space_group": "C2/m", "property": "orbital make-up of the electronic states", "method": {"name": "r²SCAN+rVV10, with Löwdin's projections of the states", "program": "our DFT code", "known_error": "In our tests on 61 crystals, our DFT code and VASP agreed within 0.05 eV on a centre and 1 point on a share nine times in ten, but another choice of orbitals often changes a share by 10 to 60% of itself, and typically moves a centre by 0.1 eV, or by 0.3 for an early metal's d and 0.7 for a metal's p."}, "notes": ["Our DFT code projects the states on free atoms' orbitals, made orthogonal by Löwdin's method, and our own script averages over energy, so counts and shares are approximate.", "A shell's centre is the mean energy of the middle 80% of its filled states, over all its element's atoms, and its marks are the means around their 10% and 90% points. Its count includes its share of the bonds, so a formally empty shell has one too.", "Energies are from the valence-band top, and states are counted down to −12 eV, or −17 for Cs 5p, Ce 5d, Tm 5d and S 3p. A shell may have gaps between its marks, so its centre is a mean and needn't be a level. Weight in a distant band can pull a mark far out, and the centre too.", "The shares of the highest filled and the lowest empty state are means over any states that are degenerate with them. Those within 0.3 eV can differ, since a flatter band nearby can outweigh that state.", "The rest of the states lies in shells that aren't named, such as most elements' outer s, or in no orbital, as between the atoms. Most metals' empty p shells aren't projected on, so their neighbours' counts and shares take in part of that weight.", "The empty d shell of Cs isn't projected on, so the other atoms' shares take in part of that weight.", "The d shells of Ce and Tm are wide enough to take in part of the neighbours' states, so their weight in the filled states can be too high.", "These states are calculated without spin–orbit coupling, which would split Ce 4f and Cs 5p.", "The remaining notes are on the crystal's structure and ground state.", "Tm is calculated as trivalent, with its 4f electrons held in the core, so their moment and levels are left out. Its PAW file is pslibrary's, regenerated with an added f projector that was set by agreement with VASP.", "r²SCAN leaves the 4f electron of trivalent Ce at the Fermi level, which can make an insulator a metal. A partly filled 4f shell has several states in r²SCAN, and a calculation can end in one that is up to 0.1 eV per atom above the lowest. Tm's empty 4f level may really lie below the conduction band, and narrow the gap.", "The gap in r²SCAN+rVV10 is typically 20 to 30% too narrow, by our tests."], "caution": "The crystal's structure or ground state is in some doubt; see the notes after the results.", "structure": {"cell": {"a": 6.882, "b": 11.949, "c": 8.479, "beta": 105.85}, "sites": [["Cs", "4g", 0, 0.1673, 0], ["Ce", "2c", 0, 0, 0.5], ["Tm", "4h", 0, 0.3335, 0.5], ["S", "4i", 0.2761, 0, 0.3223], ["S", "8j", 0.2271, 0.1681, 0.6774]], "relaxed_in": "r²SCAN+rVV10", "starting_structure": "a calculated one from the Alexandria database"}, "values": {"filled_shells": {"Cs 5p": {"electrons_per_atom": 6.0, "centre_eV": -7.55, "lower_mark_eV": -8.0, "upper_mark_eV": -7.2}, "Ce 5d": {"electrons_per_atom": 2.1, "centre_eV": null, "lower_mark_eV": null, "upper_mark_eV": -1.0}, "Ce 4f": {"electrons_per_atom": 1.0, "centre_eV": -0.5, "lower_mark_eV": -1.5, "upper_mark_eV": -0.1}, "Tm 5d": {"electrons_per_atom": 1.8, "centre_eV": null, "lower_mark_eV": null, "upper_mark_eV": -0.9}, "S 3p": {"electrons_per_atom": 4.8, "centre_eV": -1.24, "lower_mark_eV": -2.4, "upper_mark_eV": -0.3}}, "shares_within_0.3_eV_of_the_valence_band_top_percent": {"S 3p": 86, "Ce 4f": 9, "Tm 5d": 1, "Ce 5d": 1, "the rest": 3}, "shares_within_0.3_eV_of_the_conduction_band_bottom_percent": {"Ce 4f": 96, "S 3p": 2, "Tm 5d": 1, "the rest": 1}, "shares_of_the_highest_filled_state_percent": {"S 3p": 80, "Ce 4f": 19, "the rest": 1}, "shares_of_the_lowest_empty_state_percent": {"Ce 4f": 99, "Tm 5d": 1}}, "ground_state": {"method": "r²SCAN+rVV10", "program": "our DFT code", "energy_above_hull_meV_per_atom": 14, "magnetic_order_without_the_4f_moments_of_Tm": "none"}, "notes_on_the_results": {"notes": ["Part of Ce 5d lies far down, among the s bands, which pull its lower mark down to −11.1 eV, and can pull its centre too, which comes out at −2.99 eV, so neither is given as a value.", "Part of Tm 5d lies far down, among the s bands, which pull its lower mark down to −11.0 eV, and can pull its centre too, which comes out at −2.79 eV, so neither is given as a value.", "The highest energy at which Cs 5p holds most of the states is −7.20 eV, and the next band begins 4.15 eV above that.", "The remaining notes are on the crystal's structure and ground state.", "Its Ce comes out tetravalent, with no moment, which is doubtful in a compound without N, O, F or Cl: in our tests Ce was trivalent in all 30 such compounds that had a gap and a measured structure, though most of their formulas ask for that. So the real crystal, if it exists, may have moments on Ce, and then a narrower gap or none, whatever the method's usual error."]}, "run_times": {"this_property": ["Our DFT code, r²SCAN+rVV10 single point with density of states (11 atoms, 75 k-points, 700-point k-mesh for the density of states): 46 s on 16 vCPUs (Intel Xeon)."]}}